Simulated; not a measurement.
{"formula": "Ti2MnAu", "space_group": "P4/mmm", "property": "plasma frequency and Fermi velocity", "method": {"name": "r²SCAN", "program": "The DFT code and BoltzTraP2 26.3.1", "known_error": "In our tests on 28 metals, its plasma frequencies missed the measured ones by 13% in the median and were mostly too high, most of all in the magnets Fe and FeSn, at 1.7 and 2.6 times the measured."}, "notes": ["BoltzTraP2 interpolated the bands from 162 irreducible k-points. The sums over the Fermi surface are at 300 K, without spin–orbit coupling. The plasma frequency is Drude's, unscreened. All electrons are taken to have one mean free path λ, which isn't calculated. Correlations that make electrons heavier are left out.", "These are the figures of the magnetic order that is given, and can change much with that order.", "The remaining notes are on the crystal's structure and ground state.", "r²SCAN can give a metal moments that are too large, or that the real one lacks, and can choose the wrong order."], "values": {"plasma_frequency_eV": 4.01, "rms_fermi_velocity_1e5_m_per_s": 4.16, "resistivity_times_mean_free_path_1e-16_ohm_m2": 13.8, "lowest_plasma_frequency_eV": 2.29, "highest_plasma_frequency_eV": 4.64, "resistivity_times_mean_free_path_along_best_axis_1e-16_ohm_m2": 10.8, "resistivity_times_mean_free_path_along_worst_axis_1e-16_ohm_m2": 31.9}, "structure": {"cell": {"a": 2.986, "c": 7.286}, "sites": [["Ti", "2g", 0, 0, 0.2377], ["Mn", "1c", 0.5, 0.5, 0], ["Au", "1d", 0.5, 0.5, 0.5]], "relaxed_in": "r²SCAN", "starting_structure": "a calculated one from the Open Quantum Materials Database"}, "ground_state": {"method": "r²SCAN", "program": "dft", "energy_above_hull_meV_per_atom": 48, "magnetic_order": "antiferromagnetic"}, "notes_on_the_results": {"notes": ["The plasma frequency is 4.64 eV in the ab plane and 2.29 along c, with a root mean square of 4.01. On their own k-mesh, these sums have 0.58 states per eV and atom at the Fermi level.", "The resistivity times λ is 10.8 × 10⁻¹⁶ Ω m² in the ab plane and 31.9 along c, with a harmonic mean of 13.8."]}, "run_times": {"this_property": ["r²SCAN single point with band energies, 3 runs (8 atoms, 768 k-points, spin-polarised): from 15 s (bands at 77 k-points) to 19 s (bands at 320 k-points) on 16 vCPUs (AMD EPYC), summing to 49 s.", "BoltzTraP2, band interpolation and Boltzmann transport, 2 runs (8 atoms, 14 bands): 10 s (77 irreducible k-points) and 10 s (162 irreducible k-points) on 4 vCPUs (AMD EPYC).", "Together these used 14 vCPU-minutes."]}}